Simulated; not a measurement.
{"material": "ZnO with Mg on 25% of the cation sites, with the dopants in quasi-random arrangement 3, stress-free", "series": ["ZnO with 12 Mg on cation sites, in a cell of 48 formula units, stress-free: the dopants' arrangement changes", "ZnO with n Mg on cation sites, in a cell of 48 formula units, with the dopants in quasi-random arrangement 3, stress-free: the number n changes"], "method": "Plane-wave PAW DFT in our DFT code, with static nuclei, in a neutral periodic cell of 48 formula units, Zn36Mg12O48. Structures were searched with the learned potential PET-MAD, which also proposed the steps, and relaxed on r²SCAN+rVV10's forces at the k-point (¼, ¼, ¼). Values in r²SCAN, PBEsol and LDA are each relaxed again in that functional, on its own lattice, and HSE06's are single points on the r²SCAN+rVV10 structures. Energies, gaps and charges are taken on four k-points that include Γ, after a search for lower electronic states, which also tries spin in the main method, and in the others if the gap is narrow. A gap is between the last filled and the first empty level there, a defect's included. The smooth cutoff is centred at 570 eV, or 510 eV in HSE06. The cell's size and c/a are free, and it keeps its hexagonal shape. The cations are in one fixed quasi-random arrangement. Coordinations are Hoppe's effective ones, with their weighted bond lengths. The dopants' and vacancies' sites aren't searched again in the reversed state, so it can differ in energy. Uniform reversal is a climbing elastic band on which the columns of atoms along c are held in step. The atoms are otherwise free. A barrier is its top over the starting state. That top wasn't tested for a second unstable direction, so a lower way may lie beside it. The polarisation is half the charge that a reversal moves along c, by Berry phases. Those phases, and the images' and the reversed state's energies, are at (¼, ¼, ¼). The steepest slope is the field along c at which the band's own path would run downhill throughout. Nothing is relaxed in a field, so it only estimates the intrinsic coercive field. Real films switch by nuclei and moving walls, at lower fields. The free path holds no atoms, and its barrier depends on the cell's size. It was searched with PET-MAD, on which its way between the saddles rests. The other methods have only the saddle that is highest in the main one.", "known_errors": ["The checks against measurements give mean differences, for r²SCAN+rVV10 unless another method is named. Our marks were set beforehand. A value's is in brackets, and changes between compositions or stresses have to be within 50% of their size, with 80% going the right way.", "The polarisation, against the remanent one of AlScN, AlBN, AlYN, AlGdN, GaScN and ZnMgO films: 7% off on 15 values (mark 10%); the changes are 37% off; 6 of 6 go the right way. This met our marks.", "The steepest slope of a uniform reversal's energy against its polarisation, in stress-free cells, against alloy films' coercive fields: 4.0 times as large on 9 values (mark 50%). This missed our marks. In clamped AlScN it's 6 times. Films switch by nuclei and moving walls.", "That slope's relative changes, against those of coercive fields: the changes are 39% off; 12 of 14 go the right way. This met our marks.", "Barriers have no measured values. Other dopants weren't checked, nor the effects of vacancies.", "VASP's r²SCAN+rVV10 differs by 1% on 6 barriers (of 228 meV per formula unit on average).", "In undoped crystals, on 24 barriers (of 409 meV per formula unit on average), the differences from the RPA are 3% for r²SCAN+rVV10, 4% for r²SCAN, 8% for PBEsol, 4% for LDA and 2% for HSE06.", "The free path is searched twice, the second time harder, and the lower sound one is kept. ", "Our DFT code warns that the Berry phases' mesh is coarse, but 2×2×4 k-points changed 7 polarisations by 0.2% at most.", "Another quasi-random arrangement of the dopants changed 12 uniform barriers by 4% on average, and 19 meV per formula unit at most."], "starting_state": {"r²SCAN+rVV10": {"a_A": 3.235, "c_A": 5.168, "c_over_a": 1.597, "mean_u": 0.3822, "least_and_most_buckling_of_a_column_A": [0.6, 0.61], "volume_per_cation_site_A3": 23.42, "by_element": {"Zn": {"coordination": 4.0, "bond_A": 1.97, "bader_charge_e": 1.28}, "Mg": {"coordination": 4.0, "bond_A": 1.96, "bader_charge_e": 1.74}, "O": {"coordination": 4.0, "bond_A": 1.967, "bader_charge_e": -1.39}}}, "gap_eV": {"r²SCAN+rVV10": 1.77, "HSE06": 3.09}}, "uniform_reversal": {"by the layered hexagonal structure": {"motion": "Each buckled layer flattens, and buckles the other way.", "barrier_meV_per_formula_unit": {"r²SCAN+rVV10": 62.3, "r²SCAN": 72.1, "PBEsol": 72.8, "LDA": 70.6, "HSE06": 83.2}, "polarisation_uC_per_cm2": {"r²SCAN+rVV10": 83.3, "r²SCAN": 82.9, "PBEsol": 83.4, "LDA": 85.8}, "steepest_slope_as_a_field_there_and_back_MV_per_cm": {"r²SCAN+rVV10": [13.1, 13.1], "r²SCAN": [14.3, 14.3], "PBEsol": [13.7, 13.9], "LDA": [14.1, 14.2]}, "reversed_state's_energy_meV_per_formula_unit": {"r²SCAN+rVV10": -0.1, "r²SCAN": -0.1, "PBEsol": -0.2, "LDA": -0.2}, "r²SCAN+rVV10": {"anions'_mean_travel_against_the_cations_A": 1.218, "effective_charge_of_an_anion_over_that_travel_e": -2.0, "images": {"charge_switched_uC_per_cm2": [0.0, 6.4, 14.3, 24.9, 39.4, 58.4, 82.7, 107.9, 127.1, 141.6, 152.3, 160.2, 166.5], "energy_meV_per_formula_unit": [0.0, 6.0, 20.6, 39.3, 55.7, 62.6, 59.1, 62.4, 55.6, 39.2, 20.4, 5.8, -0.1], "largest_force_left_eV_per_A": 0.04}}, "top": {"r²SCAN+rVV10": {"a_A": 3.402, "c_A": 4.484, "c_over_a": 1.318, "mean_u": 0.4687, "least_and_most_buckling_of_a_column_A": [0.14, 0.14], "volume_per_cation_site_A3": 22.47, "by_element": {"Zn": {"coordination": 4.2, "bond_A": 2.004, "bader_charge_e": 1.3}, "Mg": {"coordination": 4.6, "bond_A": 2.017, "bader_charge_e": 1.74}, "O": {"coordination": 4.3, "bond_A": 2.008, "bader_charge_e": -1.41}}}, "gap_eV": {"r²SCAN+rVV10": 1.94, "HSE06": 3.21}}}}, "lowest_free_path_found": {"search": "PET-MAD relaxed 10 paths, towards 1 reversed state. The one that was kept, by its r²SCAN+rVV10 top, began as the route by the layered hexagonal structure, taken by single columns. It has 20 high summits in PET-MAD, of which r²SCAN+rVV10 refined 3.", "barrier_meV_per_formula_unit": {"r²SCAN+rVV10": 60.2, "r²SCAN": 55.7, "PBEsol": 53.8, "LDA": 60.3, "HSE06": 50.3}, "r²SCAN+rVV10": {"barrier_eV_per_cell": 2.89, "barrier_over_the_lowest_uniform_one": 0.97, "columns_at_the_top": {"under a fifth of the way": 8, "on their way": 1, "over four fifths of the way": 15}}, "top": {"r²SCAN+rVV10": {"a_A": 3.259, "c_A": 5.192, "c_over_a": 1.593, "mean_u": 0.5369, "least_and_most_buckling_of_a_column_A": [-0.63, 0.62], "volume_per_cation_site_A3": 23.88, "by_element": {"Zn": {"coordination": 3.9, "bond_A": 1.966, "bader_charge_e": 1.28}, "Mg": {"coordination": 4.0, "bond_A": 1.958, "bader_charge_e": 1.74}, "O": {"coordination": 3.9, "bond_A": 1.964, "bader_charge_e": -1.4}}}, "gap_eV": {"r²SCAN+rVV10": 1.77, "HSE06": 3.1}}}, "changes": {"from": "ZnO with Mg on 25% of the cation sites, stress-free", "the barrier to uniform reversal by the layered hexagonal structure, in meV per formula unit": {"r²SCAN+rVV10": -1.6, "r²SCAN": -1.4, "PBEsol": -1.4, "LDA": -1.5, "HSE06": -1.2, "methods_agree_on_the_sign": "too close to tell"}, "the barrier on the lowest free path found, in meV per formula unit": {"r²SCAN+rVV10": -1.6, "r²SCAN": -2.0, "PBEsol": -2.2, "LDA": -2.2, "HSE06": -2.7, "methods_agree_on_the_sign": "too close to tell"}, "the polarisation that reverses by the layered hexagonal structure, in μC/cm²": {"r²SCAN+rVV10": 0.0, "r²SCAN": 0.0, "PBEsol": 0.0, "LDA": -0.1, "methods_agree_on_the_sign": "too close to tell"}}, "r²SCAN+rVV10_structure_at_the_top_by_the_layered_hexagonal_structure": {"cell_A": [[10.205, 0.0, 0.0], [0.0, 11.783, 0.0], [0.0, 0.0, 8.968]], "fractional_positions": {"Zn": "0.9988 0.0000 0.9792; 0.1661 0.2491 0.9756; 0.9991 0.1660 0.2311; 0.1662 0.4150 0.2304; 0.0010 0.9980 0.4774; 0.1671 0.2499 0.4806; 0.9993 0.1660 0.7249; 0.1667 0.4170 0.7259; 0.0016 0.4988 0.9808; 0.9993 0.5010 0.4760; 0.1661 0.7496 0.4840; 0.9968 0.6662 0.7327; 0.1684 0.9191 0.7336; 0.3360 0.0011 0.9867; 0.4982 0.2523 0.9796; 0.3336 0.1692 0.2299; 0.5013 0.4182 0.2306; 0.5007 0.2502 0.4767; 0.3337 0.1652 0.7267; 0.4979 0.4162 0.7260; 0.3332 0.4982 0.9814; 0.5045 0.9169 0.2312; 0.3325 0.5023 0.4751; 0.3339 0.6652 0.7340; 0.4968 0.9176 0.7263; 0.8353 0.2493 0.9819; 0.6667 0.0020 0.4861; 0.8318 0.2504 0.4743; 0.6669 0.1696 0.7343; 0.8359 0.4153 0.7333; 0.8313 0.7503 0.9868; 0.6649 0.6642 0.2304; 0.8303 0.9188 0.2304; 0.6686 0.4999 0.4854; 0.6690 0.6686 0.7270; 0.8354 0.9144 0.7265", "Mg": "0.1665 0.7498 0.9737; 0.0035 0.6663 0.2247; 0.1654 0.9148 0.2237; 0.3333 0.9998 0.4701; 0.5012 0.7510 0.9787; 0.3306 0.6670 0.2235; 0.4996 0.7492 0.4782; 0.6662 0.9989 0.9701; 0.6664 0.1656 0.2220; 0.8335 0.4167 0.2233; 0.6659 0.5012 0.9711; 0.8340 0.7493 0.4702", "O": "0.9983 0.9999 0.2132; 0.1655 0.2489 0.2098; 0.0003 0.1662 0.4664; 0.1660 0.4161 0.4654; 0.0017 0.9986 0.7123; 0.1670 0.2498 0.7152; 0.9992 0.1658 0.9585; 0.1672 0.4163 0.9597; 0.0014 0.4993 0.2136; 0.1665 0.7501 0.1999; 0.0028 0.6670 0.4557; 0.1662 0.9140 0.4545; 0.9990 0.5008 0.7120; 0.1661 0.7502 0.7266; 0.9968 0.6665 0.9703; 0.1689 0.9192 0.9714; 0.3349 0.0003 0.2249; 0.4998 0.2519 0.2136; 0.3332 0.1681 0.4634; 0.5019 0.4182 0.4669; 0.3315 0.9998 0.7004; 0.5007 0.2491 0.7115; 0.3340 0.1655 0.9618; 0.4985 0.4171 0.9585; 0.3329 0.4987 0.2165; 0.5000 0.7502 0.2132; 0.3318 0.6691 0.4552; 0.5032 0.9164 0.4666; 0.3326 0.5015 0.7089; 0.4987 0.7493 0.7122; 0.3354 0.6655 0.9709; 0.4974 0.9165 0.9595; 0.6665 0.9996 0.1996; 0.8340 0.2494 0.2154; 0.6659 0.1654 0.4534; 0.8321 0.4177 0.4545; 0.6672 0.0020 0.7253; 0.8322 0.2506 0.7094; 0.6664 0.1682 0.9714; 0.8342 0.4159 0.9706; 0.6661 0.5000 0.2010; 0.8329 0.7498 0.2255; 0.6653 0.6646 0.4656; 0.8310 0.9184 0.4657; 0.6689 0.4993 0.7243; 0.8350 0.7493 0.7002; 0.6674 0.6691 0.9605; 0.8345 0.9142 0.9601"}}, "run_times": ["one route's r²SCAN+rVV10 relaxations and elastic bands in our DFT code, with starts and steps from PET-MAD (96 atoms): 254 s on 16 vCPUs (AMD EPYC).", "a search for paths with PET-MAD, and its r²SCAN+rVV10 saddles in our DFT code, 2 runs (96 atoms): 2,259 to 5,162 s each on 16 vCPUs (Intel Xeon).", "r²SCAN+rVV10 single points in our DFT code, with a search for lower electronic states and Bader charges (96 atoms): 875 s on 8 vCPUs (Intel Xeon).", "the phases, bands and saddle relaxed again in r²SCAN, in our DFT code, with steps from PET-MAD (96 atoms): 411 s on 8 vCPUs (Intel Xeon).", "r²SCAN single points in our DFT code, with a search for lower electronic states (96 atoms): 149 s on 8 vCPUs (Intel Xeon).", "the phases, bands and saddle relaxed again in PBEsol, in our DFT code, with steps from PET-MAD (96 atoms): 315 s on 8 vCPUs (Intel Xeon).", "PBEsol single points in our DFT code, with a search for lower electronic states (96 atoms): 105 s on 8 vCPUs (Intel Xeon).", "the phases, bands and saddle relaxed again in LDA, in our DFT code, with steps from PET-MAD (96 atoms): 891 s on 8 vCPUs (Intel Xeon).", "LDA single points in our DFT code, with a search for lower electronic states (96 atoms): 288 s on 8 vCPUs (Intel Xeon).", "HSE06 single points in our DFT code, with a search for lower electronic states (96 atoms): 42 s on one H100.", "r²SCAN+rVV10 single points in our DFT code, with a search for lower electronic states and Berry phases (96 atoms): 125 s on 16 vCPUs (AMD EPYC).", "r²SCAN single points in our DFT code, with a search for lower electronic states and Berry phases (96 atoms): 514 s on 8 vCPUs (Intel Xeon).", "PBEsol single points in our DFT code, with a search for lower electronic states and Berry phases (96 atoms): 480 s on 8 vCPUs (Intel Xeon).", "LDA single points in our DFT code, with a search for lower electronic states and Berry phases (96 atoms): 235 s on 8 vCPUs (Intel Xeon)."]}